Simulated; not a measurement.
{"formula": "Li4GaRhO6", "space_group": "C2", "property": "magnetic ground state among collinear orders", "method": {"name": "r²SCAN", "program": "dft", "known_error": "On oxides and halides that come out as metals without a U in our tests, it told rightly whether a magnet has a net moment or is an antiferromagnet in 25 of 44, and gave moments to 32 of 38 that have no magnetic order. Its competing phases and elements may have used any of our builds. Put on one zero, their energies agreed within 0.13 meV per atom in nine of ten, but about one magnetic run in fifty ended in another state."}, "notes": ["The moments are spins alone, and a site's is that within a sphere whose radius is about 0.4 of its atom's shortest bond. That holds only a third to three quarters of a 4d or 5d ion's spin.", "A label such as O1 counts that element's sites, in the structure's order.", "Without a U, r²SCAN can turn an insulating oxide or halide with moments into a metal.", "r²SCAN can give a metal moments that are too large, or that the real one lacks, and can choose the wrong order."], "caution": "Some of these results are doubtful; see the notes after them.", "structure": {"cell": {"a": 5.064, "b": 8.75, "c": 5.052, "beta": 109.75}, "sites": [["Li", "2a", 0, 0, 0], ["Li", "2a", 0, 0.3202, 0], ["Li", "2a", 0, 0.6677, 0], ["Li", "2b", 0, 0.1621, 0.5], ["Ga", "2b", 0, 0.495, 0.5], ["Rh", "2b", 0, 0.8292, 0.5], ["O", "4c", 0.2254, 0.6628, 0.7327], ["O", "4c", 0.245, 0.8367, 0.2702], ["O", "4c", 0.2494, 0.4841, 0.2692]], "relaxed_in": "r²SCAN", "starting_structure": "a calculated one from the Open Quantum Materials Database"}, "values": {"magnetic_order": "ferromagnetic", "kind_of_order_is_decided_in_this_method": false, "net_moment_μB_per_formula_unit": 2.0, "magnetisation_T": 0.22, "site_moments_μB": {"Rh": 0.9, "O1": 0.12, "O2": 0.14, "O3": 0.15}, "spin_polarisation_at_fermi_level_percent": -100, "whole_band_gap_of_the_insulating_spin_eV": 3.06, "list_of_orders": [{"order": "parallel spins", "energy_meV_per_magnetic_atom": 0}, {"order": "spins opposed in 1/4 of the Rh–Rh pairs at 5.06 Å and all at 5.82 Å", "energy_meV_per_magnetic_atom": 2.6}, {"order": "spins opposed in 1/4 of the Rh–Rh pairs at 5.06 Å and half at 5.82 Å", "energy_meV_per_magnetic_atom": 27}, {"order": "spins opposed in half of the Rh–Rh pairs at 5.06 Å and all at 5.82 Å", "energy_meV_per_magnetic_atom": 56}]}, "ground_state": {"method": "r²SCAN", "program": "dft", "energy_above_hull_meV_per_atom": 23}, "notes_on_the_results": {"notes": ["By their coarse meshes of k-points, the list's energies can be several meV off.", "The polarisation is averaged over about 0.1 eV, and is negative since it favours the minority spin.", "The magnetic order is undecided, since the lowest states are too close to rank with confidence. The values are for one of them.", "This is the lowest state found from eight collinear starts. The list's distances and energies, per Rh, are from rougher runs with fewer k-points, on the structure relaxed from parallel spins. The list leaves out further states, from +57 up.", "It is a half-metal, with its gap in the majority spin.", "The ground state leaves out spin–orbit coupling, which is strong on Rh, and can change or remove the moments, and with them the order and any gap."]}}